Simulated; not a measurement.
{"title": "SiH₂Cl* → SiH₂* + Cl*, at the two atoms of one dimer (Si–SiH₂Cl and Si–Cl) on Si(001)-2×1, with one C atom in the nearest like top site that isn't bonded to the site", "sort": "decomposition of an adsorbed fragment", "process": "epitaxy on Si from the vapour, or its doping, pretreatment or contamination", "equation": "SiH₂Cl* → SiH₂* + Cl*", "surface": "Si(001)-2×1, with one C atom in the nearest like top site that isn't bonded to the site: rows of dimers, eight to a cell. It is clean but for the reacting site. The site is the two atoms of one dimer (Si and Si), of which the first bears SiH₂Cl and the second Cl. In the equation, * marks a group on the surface.", "series": [{"series": "decomposition of an adsorbed fragment, as a guest atom changes (reaction: SiH₂Cl* → SiH₂* + Cl*; crystal: Si; face: (001)-2×1; cover of the other sites: none; other atom's group: Cl; at the two atoms of one dimer (Si–SiH₂Cl and Si–Cl))", "what_changes": "a guest atom", "here": "with one C atom in the nearest like top site that isn't bonded to the site"}, {"series": "decomposition of an adsorbed fragment, as the reaction changes (crystal: Si; face: (001)-2×1; cover of the other sites: none; other atom's group: Cl; a guest atom: with one C atom in the nearest like top site that isn't bonded to the site; at the two atoms of one dimer (Si–SiH₂Cl and Si–Cl))", "what_changes": "the reaction", "here": "SiH₂Cl* → SiH₂* + Cl*"}], "method": {"slab": "The slab has 7 atomic layers, and was built at the bulk's r²SCAN+rVV10 lattice constants. Its lowest two layers are held, as is the underside's ending of H. The top's reconstruction and cover were chosen, and weren't tested against others. For this record DFT relaxed all but the 64 held atoms of the slab's 149 (Si₁₁₂CH₃₄Cl₂), in a periodic cell of 15.37 by 15.37 Å at 90° (2.36 nm²) that is 25 Å high.", "dft": "Plane-wave PAW DFT in our DFT code, with a cutoff of 510 eV (around which the plane waves fade out), the single k-point (0.25, 0.25), Gaussian smearing of 0.02 eV and a dipole correction. Structures were converged on r²SCAN+rVV10's own forces, to 0.03 eV/Å unless a doubt says otherwise, by our optimiser, in which a learned potential only chooses the next point. Each energy is then a single point with a search for lower electronic states, magnetic ones included. The values in HSE06-D3(BJ), rev-vdW-DF2 and RPBE are such single points on r²SCAN+rVV10's structures, and not those methods' own minima or saddles. RPBE has no dispersion term, so can put a state that dispersion binds, as it does a large adsorbed molecule, far too high.", "search": "Paths were searched with the potential PET-MAD (PET-MAD-S 1.6, learned from r²SCAN without spin), with D3(BJ) added. From 13 choices of reacting atoms it relaxed 100 poses with the bonds half made, tried to climb from 16 of them to saddles, and drove the bonds from 10 other starts, and found 9 paths, repeats included. The choices were of these sorts: the group's Cl moves to a surface C atom that is two bonds from its site, and its Si atom bonds to a surface Si atom that is bonded to its site; the group's Cl moves to a surface C atom that is two bonds from its site, and its Si atom bonds to a surface Si atom that is two bonds from its site; the group's Cl moves to a surface C atom that is two bonds from its site, and its Si atom bonds to a surface Si atom that is three or more bonds from its site; the group's Cl moves to a surface Si atom that is two bonds from its site, and its Si atom bonds to a surface Si atom that is bonded to its site; the group's Cl moves to a surface Si atom that is two bonds from its site, and its Si atom bonds to a surface C atom that is two bonds from its site; the group's Cl moves to a surface Si atom that is two bonds from its site, and its Si atom bonds to a surface Si atom that is three or more bonds from its site; the group's Cl moves to a surface Si atom that is three or more bonds from its site, and its Si atom bonds to a surface Si atom that is bonded to its site; the group's Cl moves to a surface Si atom that is three or more bonds from its site, and its Si atom bonds to a surface C atom that is two bonds from its site; and 2 more. 4 of the lowest paths were then tried in DFT. The record gives one that runs downhill from the gas if there is one, and otherwise the lowest, preferring those without side reactions. Each saddle has a negative curvature in DFT, and was followed down on both sides. A lower path, or another reaction altogether, may exist.", "zero_point_terms": "They are harmonic, from the vibrations of 13 atoms at and around the reacting bonds, with all the others held. Each is for r²SCAN+rVV10's own states, and needn't suit a method whose value is between others.", "warnings": "The optimiser's points go through the program's interface for dynamics, which can warn of a trajectory's energy whenever the search jumps to an unrelated structure. A real change of electronic state at a given structure shows against its single point, and is then listed as a doubt."}, "known_errors": ["This sort of step missed our check against measurements. Against a barrier that we estimated from the measured lifetime of SiH₃ on Si(001) and an assumed prefactor, with zero-point terms added and the lowest of our mechanisms, r²SCAN+rVV10 was 0.34 eV too low (36% of its size). On the same structures the error was 0.34 eV (37%) in HSE06-D3(BJ), 0.53 eV (56%) in rev-vdW-DF2, 0.40 eV (43%) in RPBE.", "In 94 random steps of this kind, a second search with two to four times the tries found a path more than 0.1 eV lower, or one with no barrier, in 6, where barriers averaged 1.0 eV. Six slower ones hadn't ended, and neither search can find a mechanism that wasn't among its routes.", "On our structures, mostly of non-metals, VASP's single points repeated 133 of r²SCAN+rVV10's barriers to 0.008 eV on average (1% of their mean size), and 159 reaction energies to 0.012 eV (1%). A finer k-mesh moved such values by under 0.01 eV on average (under 1%), and by 0.17 eV at most.", "Energies are electronic ones, extrapolated to no smearing, with no zero-point, thermal or entropy terms and no spin–orbit coupling. They hold for this slab and coverage, and the slab's size wasn't varied for this case."], "doubts": ["Some of these results are doubtful; see the notes after them."], "reacting_bonds": {"site_and_mechanism": "the group's Cl moves to a surface Si atom that is three or more bonds from its site, and its Si atom bonds to a surface Si atom that is two bonds from its site", "bonds_to_form": ["Cl147–Si10", "Si146–Si15"], "bonds_to_break": ["Si146–Cl147"]}, "outcome": "One saddle was found on the path.", "values": [{"quantity": "barrier", "definition": "The energy of the saddle less that of the surface before the step.", "eV": {"r²SCAN+rVV10": 0.62, "HSE06-D3(BJ)": 0.63, "rev-vdW-DF2": 0.55, "RPBE": 0.78}, "agreement": "The slab's 3 methods with dispersion span 0.08 eV, or 13% of r²SCAN+rVV10's value.", "zero_point_term_to_add_eV": {"r²SCAN+rVV10": -0.02}}, {"quantity": "reverse barrier", "definition": "The energy of the saddle less that of the path's end.", "eV": {"r²SCAN+rVV10": 1.17, "HSE06-D3(BJ)": 1.04, "rev-vdW-DF2": 0.78, "RPBE": 0.96}, "agreement": "The slab's 3 methods with dispersion span 0.39 eV, or 33% of r²SCAN+rVV10's value.", "zero_point_term_to_add_eV": {"r²SCAN+rVV10": -0.02}}, {"quantity": "reaction energy", "definition": "The energy of the path's end less that of the surface before the step. It's negative where the step releases energy. The product is the minimum in which this path ends, relaxed again from a start with unpaired spins, and may not be the lowest.", "eV": {"r²SCAN+rVV10": -0.54, "HSE06-D3(BJ)": -0.41, "rev-vdW-DF2": -0.23, "RPBE": -0.18}, "agreement": "The slab's 3 methods with dispersion agree on the sign, and span 0.31 eV, or 57% of r²SCAN+rVV10's value. RPBE, without dispersion, has the same sign as r²SCAN+rVV10.", "zero_point_term_to_add_eV": {"r²SCAN+rVV10": 0.0}}, {"quantity": "reaction energy to the lowest product found", "definition": "The same equation's energy, to the lowest product of a separate search over sites and conformers, which was built by rule and relaxed by DFT. No path to that product was calculated. This case's series take this value. Its route or site, before it relaxed: the group's Si atom bridges to a Si atom of the next dimer along the row, and what it loses takes that dimer's other atom. In it Si15 is bonded to Si27, Si16, Si146 and Si31; Si16 is bonded to Cl147, Si28, Si32 and Si15; Si146 is bonded to H149, H148, Si15 and Si11; Cl147 is bonded to Si16.", "eV": {"r²SCAN+rVV10": -0.68, "HSE06-D3(BJ)": -0.6, "rev-vdW-DF2": -0.56, "RPBE": -0.51}, "agreement": "The slab's 3 methods with dispersion agree on the sign, and span 0.12 eV, or 18% of r²SCAN+rVV10's value. RPBE, without dispersion, has the same sign as r²SCAN+rVV10."}], "rate_constants": {"about": "log₁₀ of rates in s⁻¹ over one saddle at one site, by harmonic transition-state theory. Each takes its method's energies, and r²SCAN+rVV10's quantum vibrations of the atoms that the zero-point terms cover, with those under 50 cm⁻¹ raised to that. The spread is that of the methods with dispersion. It isn't the whole error, since tunnelling, other paths, anharmonic motion and the other atoms' entropy are left out. None is given where a barrier is too low for the theory, or from a molecule that the method binds by under 3kT. They haven't been checked against measurements, and aren't rates of growth or etching.", "tables": [{"of": "From the surface before the step over the saddle.", "rates": [{"celsius": 400, "log10_per_second": {"r²SCAN+rVV10": 7.3, "HSE06-D3(BJ)": 7.3, "rev-vdW-DF2": 7.8, "RPBE": 6.1}, "spread_in_decades": 0.5}, {"celsius": 600, "log10_per_second": {"r²SCAN+rVV10": 8.4, "HSE06-D3(BJ)": 8.3, "rev-vdW-DF2": 8.8, "RPBE": 7.5}, "spread_in_decades": 0.5}, {"celsius": 800, "log10_per_second": {"r²SCAN+rVV10": 9.0, "HSE06-D3(BJ)": 9.0, "rev-vdW-DF2": 9.4, "RPBE": 8.3}, "spread_in_decades": 0.4}, {"celsius": 1000, "log10_per_second": {"r²SCAN+rVV10": 9.5, "HSE06-D3(BJ)": 9.5, "rev-vdW-DF2": 9.8, "RPBE": 8.9}, "spread_in_decades": 0.3}]}, {"of": "Backwards from the path's end over the saddle.", "rates": [{"celsius": 400, "log10_per_second": {"r²SCAN+rVV10": 4.0, "HSE06-D3(BJ)": 4.9, "rev-vdW-DF2": 6.9, "RPBE": 5.5}, "spread_in_decades": 2.9}, {"celsius": 600, "log10_per_second": {"r²SCAN+rVV10": 6.0, "HSE06-D3(BJ)": 6.7, "rev-vdW-DF2": 8.2, "RPBE": 7.2}, "spread_in_decades": 2.2}, {"celsius": 800, "log10_per_second": {"r²SCAN+rVV10": 7.2, "HSE06-D3(BJ)": 7.8, "rev-vdW-DF2": 9.1, "RPBE": 8.2}, "spread_in_decades": 1.9}, {"celsius": 1000, "log10_per_second": {"r²SCAN+rVV10": 8.1, "HSE06-D3(BJ)": 8.6, "rev-vdW-DF2": 9.6, "RPBE": 8.9}, "spread_in_decades": 1.5}]}]}, "notes": ["HSE06-D3(BJ)'s values are less sure, since the program warned of the surface before the step, the path's start, the saddle and the path's end (dispersion reference change)."], "states": {"about": "All of these are r²SCAN+rVV10's, unless a key names another method. An atom's number is its place in the cell, and a bonded neighbour is any atom within about 1.3 times the sum of the covalent radii, which at a saddle can be a mere contact. Energies count from the surface before the step, with any arriving gas far away. An imaginary wavenumber is from DFT's curvature along a direction that the optimiser's model gave, so its size is a lower limit. Stiff vibrations are the harmonic ones above 1300 cm⁻¹, of the atoms around the reacting bonds alone. Bader's charges are left out where their basins were doubtful, and on a slab with covalent bonds between like atoms, where their signs can mislead. Löwdin's are on another scale, and are too positive by the electrons that their orbitals miss, as their mean shows. Atoms' moments are Hirshfeld's. A slab's gap and edges are those of the whole thin slab at its k-points, surface states and underside included, so they aren't the material's own. Those points omit Γ, so they can overstate even the slab's gap, and serve only to compare states. The dipole is the whole cell's, and is positive where its positive end is on top.", "in_order": [{"state": "the surface before the step", "is": "a minimum", "energy_eV": 0.0, "lengths_Å": {"Cl147–Si10": 3.53, "Si146–Si15": 4.41, "Si146–Cl147": 2.08}, "stiff_vibrations_per_cm": [2219, 2234], "bonded_neighbours_Å": {"Si10": "Si26 2.33, Si22 2.33, Si9 2.35", "Si15": "Si16 2.31, Si31 2.41, Si27 2.42", "Si146": "H149 1.48, H148 1.48, Cl147 2.08, Si11 2.33", "Cl147": "Si146 2.08"}, "loewdin_charges_e": {"Si10": 0.25, "Si15": -0.13, "Si146": 0.65, "Cl147": -0.26, "mean of all atoms": 0.04}, "gap_eV": {"r²SCAN+rVV10": 0.69, "HSE06-D3(BJ)": 1.06}, "band_edges_from_the_vacuum_eV": {"r²SCAN+rVV10": {"highest_filled": -5.34, "lowest_empty": -4.65}, "HSE06-D3(BJ)": {"highest_filled": -5.51, "lowest_empty": -4.45}}, "dipole_e_Å": -0.3}, {"state": "the path's start", "is": "a minimum", "energy_eV": 0.0, "lengths_Å": {"Cl147–Si10": 3.53, "Si146–Si15": 4.41, "Si146–Cl147": 2.08}, "stiff_vibrations_per_cm": [2219, 2234], "bonded_neighbours_Å": {"Si10": "Si26 2.33, Si22 2.33, Si9 2.35", "Si15": "Si16 2.31, Si31 2.41, Si27 2.42", "Si146": "H149 1.48, H148 1.48, Cl147 2.08, Si11 2.33", "Cl147": "Si146 2.08"}, "loewdin_charges_e": {"Si10": 0.25, "Si15": -0.13, "Si146": 0.65, "Cl147": -0.26, "mean of all atoms": 0.04}, "gap_eV": {"r²SCAN+rVV10": 0.69, "HSE06-D3(BJ)": 1.06}, "dipole_e_Å": -0.3}, {"state": "the saddle", "is": "a saddle", "energy_eV": 0.62, "lengths_Å": {"Cl147–Si10": 2.28, "Si146–Si15": 3.09, "Si146–Cl147": 2.54}, "angles_deg": {"Si146–Cl147–Si10": 114, "Cl147–Si146–Si15": 151}, "imaginary_wavenumber_per_cm": 182, "stiff_vibrations_per_cm": [2204, 2242], "bonded_neighbours_Å": {"Si10": "Cl147 2.28, Si22 2.34, Si26 2.35, Si9 2.49", "Si15": "Si16 2.34, Si27 2.41, Si31 2.44", "Si146": "H149 1.48, H148 1.48, Si11 2.38, Cl147 2.54", "Cl147": "Si10 2.28, Si146 2.54"}, "loewdin_charges_e": {"Si10": 0.3, "Si15": -0.15, "Si146": 0.53, "Cl147": -0.18, "mean of all atoms": 0.04}, "gap_eV": {"r²SCAN+rVV10": 0.54, "HSE06-D3(BJ)": 0.91}, "dipole_e_Å": -0.18}, {"state": "the path's end", "is": "a minimum", "energy_eV": -0.54, "lengths_Å": {"Cl147–Si10": 2.08, "Si146–Si15": 2.41, "Si146–Cl147": 4.26}, "stiff_vibrations_per_cm": [2163, 2186], "bonded_neighbours_Å": {"Si10": "Cl147 2.08, Si22 2.36, Si26 2.36, Si9 2.40", "Si15": "Si27 2.37, Si16 2.39, Si146 2.41, Si31 2.45", "Si146": "H148 1.49, H149 1.49, Si15 2.41, Si11 2.43", "Cl147": "Si10 2.08"}, "loewdin_charges_e": {"Si10": 0.38, "Si15": 0.01, "Si146": 0.35, "Cl147": -0.23, "mean of all atoms": 0.04}, "moments_muB": {"cell": 0.0, "Si16": -0.58, "Si9": 0.57}, "gap_eV": {"r²SCAN+rVV10": 0.64, "HSE06-D3(BJ)": 0.96}, "dipole_e_Å": -0.28}]}, "structures": {"about": "Positions in Å of the reacting groups and the atoms that hold them, with the vacuum along +z. The slab is periodic in its plane, so two bonded atoms may be printed a cell apart. The minima and saddles are r²SCAN+rVV10's.", "the path's start": "Si9 0.65 7.68 15.28; Si10 2.88 7.68 14.54; Si11 8.32 7.58 14.96; Si15 8.29 11.52 15.21; Si16 10.50 11.57 14.54; Si22 3.75 5.65 13.80; Si26 3.74 9.72 13.80; Si27 7.80 9.62 13.81; Si31 7.79 13.42 13.81; Si146 7.50 7.65 17.14; Cl147 5.42 7.80 16.99; H148 7.78 6.41 17.90; H149 7.96 8.83 17.90", "the saddle": "Si9 0.78 7.69 15.40; Si10 3.21 7.68 14.85; Si11 8.17 7.69 14.88; Si15 8.27 11.35 15.15; Si16 10.52 11.55 14.54; Si22 3.73 5.67 13.75; Si26 3.76 9.69 13.76; Si27 7.83 9.62 13.54; Si31 7.74 13.36 13.87; Si146 6.75 8.93 16.33; Cl147 4.62 7.57 16.63; H148 6.85 9.11 17.79; H149 5.83 9.87 15.66", "the path's end": "Si9 0.81 7.69 14.95; Si10 3.21 7.68 14.94; Si11 8.36 7.78 15.00; Si15 8.43 11.27 15.01; Si16 10.81 11.49 14.92; Si22 3.74 5.68 13.80; Si26 3.77 9.67 13.80; Si27 7.86 9.54 13.49; Si31 7.75 13.36 13.92; Si146 7.70 9.55 16.52; Cl147 3.91 7.64 16.90; H148 8.13 9.54 17.95; H149 6.21 9.60 16.47"}, "notes_on_the_results": {"doubts": ["A further relaxation, which began with an unpaired electron on each lone dangling bond, lowered the path's end by 0.28 eV in r²SCAN+rVV10, and the values use that form. The way to it wasn't calculated, and any other state with two such bonds may be too high by about as much.", "The search met a form of the surface 0.15 eV below the one that it began from, and energies count from the lower. A state that doesn't share that form may be too high by about as much.", "The program warned of the lowest product in HSE06-D3(BJ) (dispersion reference change)."]}, "run_times": ["relaxations with the learned potential PET-MAD and D3(BJ) (149 atoms): 77 s on 8 vCPUs (AMD EPYC).", "r²SCAN+rVV10 relaxation in our DFT code, with the learned potential PET-MAD choosing the steps, 13 runs (149 to 151 atoms): 61 to 935 s each on 16 vCPUs (AMD EPYC, Intel Xeon).", "r²SCAN+rVV10 single point in our DFT code, with a search for lower electronic states, 17 runs (149 atoms): 137 to 616 s each on 16 vCPUs (AMD EPYC, Intel Xeon).", "search for the step's paths with the learned potential PET-MAD and D3(BJ) (149 atoms): 3,922 s on 16 vCPUs (AMD EPYC).", "r²SCAN+rVV10 search for saddles and their ends in our DFT code, with the learned potential PET-MAD choosing the steps, 2 runs (149 atoms): 1,213 to 1,654 s each on 16 vCPUs (AMD EPYC).", "rev-vdW-DF2 single point in our DFT code, with a search for lower electronic states, 2 runs (149 atoms): 71 to 174 s each on 16 vCPUs (AMD EPYC, Intel Xeon).", "RPBE single point in our DFT code, with a search for lower electronic states, 2 runs (149 atoms): 88 to 129 s each on 16 vCPUs (Intel Xeon).", "HSE06-D3(BJ) single point in our DFT code, with a search for lower electronic states (149 atoms): 22 s on one H200.", "rev-vdW-DF2 single points on 2 structures in our DFT code, with a search for lower electronic states (149 atoms): 317 s on 16 vCPUs (Intel Xeon).", "RPBE single points on 2 structures in our DFT code, with a search for lower electronic states (149 atoms): 518 s on 16 vCPUs (Intel Xeon).", "HSE06-D3(BJ) single points on 2 structures in our DFT code, with a search for lower electronic states (149 atoms): 3,153 s on 16 vCPUs (Intel Xeon).", "r²SCAN+rVV10 force constants by finite differences in our DFT code, 6 runs (149 atoms): 798 to 10,592 s each on 16 vCPUs (AMD EPYC, Intel Xeon).", "rev-vdW-DF2 single points on 3 structures in our DFT code, with a search for lower electronic states (149 atoms): 424 s on 16 vCPUs (AMD EPYC).", "RPBE single points on 3 structures in our DFT code, with a search for lower electronic states (149 atoms): 213 s on 16 vCPUs (AMD EPYC).", "HSE06-D3(BJ) single points on 3 structures in our DFT code, with a search for lower electronic states (149 atoms): 70 s on one H100.", "search for the lowest product with the learned potential PET-MAD and D3(BJ) (149 atoms): 590 s on 16 vCPUs (AMD EPYC).", "HSE06-D3(BJ) single point in our DFT code, with a search for lower electronic states (149 atoms): 1,021 s on 16 vCPUs (Intel Xeon)."]}